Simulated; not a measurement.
{"step": "Hf(N(CH3)2)2(NH3)* → Hf(N(CH3)2)2(NH2)* + H*", "face": "HfN(100)", "about": "Part of a network of reactions for the thermal atomic layer deposition of HfN on itself. The slab was cut from the crystal at rev-vdW-DF2's lattice (a = 4.529 Å), and is 6.9 Å thick, with its lowest 50% of atoms held and Hf and N outermost. In rev-vdW-DF2 it had the lowest surface energy of 6 endings with the film's own formula, of 6 low-index faces that aren't polar, each in its smallest cell. In rev-vdW-DF2's tests of this slab with Cl, CO and an adatom, a finer k-mesh than the energies' moved an energy of adsorption by up to 0.02 eV (1.1%), a wider cell (where the site was the same) by 0.01 eV (0.6%), and more held layers by 0.07 eV (3.0%), where the percentages are of those energies' mean size. Its low work function can bring the program's warning of density in the vacuum, but 7.5 Å more vacuum moved the energies of NH₃, NH₂ and Br by at most 0.001 eV (0.1% of their binding). Vibrations are taken on a rigid slab, so by the reduced mass the stretch of a bond to one of its N, other than H's, can be a quarter or more too low.", "method": "Plane-wave PAW DFT in our DFT code. rev-vdW-DF2 made the structures and vibrations, from starts that learned potentials proposed, and r²SCAN+rVV10, optB88-vdW and RPBE are single points on those structures. optB88-vdW is close kin to rev-vdW-DF2, so their agreement shows little, and RPBE has no dispersion, so it binds large fragments too weakly. A star marks what is adsorbed. Each fragment is alone in its cell on a clean face, where a film that grows is crowded and rough. Energies are electronic, with no zero-point energy unless they say so. The slab is Hf40N40, with its lowest 40 atoms held, in a cell of 1.03 nm² by 25 Å, with a dipole correction. Its k-mesh is 2×2 shifted for structures and 3×3 for energies, which are extrapolated from a Gaussian smearing of 0.2 eV. Each energy had a search for lower electronic states. rev-vdW-DF2's also tested for a magnet, and the other methods have spin only where it found one. Wavenumbers are with the slab held still, so by the reduced mass the stretch of a bond to one of its atoms is too low, by up to about half where that atom is much the lighter. Reactants and products are each at their lowest found, and apart, from runs that aren't among those timed here. Atoms count as bonded within 1.22 times the sum of their covalent radii plus 0.1 Å, and hollows of different stacking aren't told apart.", "search": "The learned potential PET-MAD began 18 scans and 40 guesses with the bonds half made, and refined the lowest, which it also tried at 24 other places. Another learned potential climbed from 32 copies of the lowest tops. DFT tried 1 of the lowest paths, and a lower one may exist. Moves between sites and conformers are taken to be faster than the step. One calculator jumped between all these structures, which is the likely cause of any warning on its trajectory's energy.", "known_errors": ["Against 15 barriers of small molecules on Ru, Rh, Ir and NiAl, derived from measurements (three are those of functionals that match molecular beams, one of them RPBE), the mean absolute error was 0.41 eV (46% of the mean size) in rev-vdW-DF2, 0.50 (55%) in r²SCAN+rVV10, 0.35 (39%) in optB88-vdW and 0.16 (18%) in RPBE. On average rev-vdW-DF2 put the 7 from the gas 0.56 eV (77%) too low, the 5 splittings on the surface 0.29 eV (31%) too low and the 3 recombinations 0.28 eV (22%) too high. In rev-vdW-DF2, 29 differences between them of over 0.2 eV (0.87 on average) were 58% off, and 86% had the right sign. So rev-vdW-DF2 missed our pass mark (0.2 eV and 25%, with differences under 50% off and 85% right in sign). RPBE met it. Trends between faces are barely tested. No measured case had a halogen, a precursor or a large ligand, or was on Mo or a silicide.", "In all 26 whole reactions that were checked against tabulated enthalpies (of metal halides, carbonyls and RuO₄), all four methods put the way from the gaseous precursor to the film too far uphill, by a mean 1.6 to 1.9 eV a molecule (47% to 57% of the mean size). Their spread doesn't show this error, and how it's shared among the steps is unknown.", "A random 162 steps were searched again on PET-MAD alone, about three times as hard and from another seed. In rev-vdW-DF2 its top was over 0.1 eV lower (about 14% of a typical barrier) in 24, and that much higher in 11. Only 10 of the lower ones were converged saddles that lead to the products, and those were at most 0.5 eV lower.", "As a test of the program alone, VASP made r²SCAN+rVV10 single points on the same structures for 1099 steps of smaller fragments without spin. Its barriers differed from our DFT code's by a mean 0.004 eV (0.6% of their mean size), and by at most 0.03."], "outcome": "The top is a saddle that was converged on DFT's forces, with a negative curvature along its mode. DFT relaxations from its two sides gave the structures before and after it. Those could stop at 0.05 eV/Å, so either may be a shelf and no true minimum.", "top_above_the_reactants_eV": {"rev-vdW-DF2": 0.49, "r²SCAN+rVV10": 0.49, "optB88-vdW": 0.49, "RPBE": 0.56, "range": "0.07 eV, 14% of their mean size (0.00 eV without RPBE)"}, "reaction_energy_eV": {"rev-vdW-DF2": -0.78, "r²SCAN+rVV10": -1.08, "optB88-vdW": -0.9, "RPBE": -0.69, "range": "0.39 eV, 45% of their mean size (0.30 eV without RPBE)", "signs": "agree"}, "rates": {"about": "By transition-state theory, at kT/h over the highest in free energy of the top and the two sides, with no tunnelling, diffusion or count of equivalent paths. Where two fragments meet, a constant is per site, and is to be multiplied by both coverages. The adsorbate's atoms vibrate harmonically on a rigid slab, with imaginary modes and those under 50 cm⁻¹ raised to that, which understates the entropy of what is loosely bound.", "°C": [200, 300, 400], "forward": {"rev-vdW-DF2_zero_point_change_to_the_top_eV": -0.14, "rev-vdW-DF2_prefactor_over_the_top_at_300_°C_per_s": "7.4e+11", "log10_rate_constant_per_s": {"rev-vdW-DF2": [8.2, 8.8, 9.3], "r²SCAN+rVV10": [8.2, 8.8, 9.3], "optB88-vdW": [8.1, 8.8, 9.2], "RPBE": [7.4, 8.2, 8.7], "range": [0.8, 0.6, 0.6], "range_without_RPBE": [0.1, 0.0, 0.1]}}, "backward": {"rev-vdW-DF2_zero_point_change_to_the_top_eV": 0.0, "rev-vdW-DF2_prefactor_over_the_top_at_300_°C_per_s": "1.3e+13", "log10_rate_constant_per_s": {"rev-vdW-DF2": [-0.5, 1.9, 3.6], "r²SCAN+rVV10": [-3.6, -0.7, 1.4], "optB88-vdW": [-1.9, 0.8, 2.6], "RPBE": [-0.2, 2.1, 3.8], "range": [3.4, 2.8, 2.4], "range_without_RPBE": [3.1, 2.6, 2.2]}}}, "in_rev-vdW-DF2": {"apart": {"Hf(N(CH3)2)2(NH3)*": "Hf to 4 Hf and 1 N; N to 1 Hf (×2)", "Hf(N(CH3)2)2(NH2)*": "Hf to 4 Hf and 1 N; N to 1 Hf (×3)", "H*": "H to 1 Hf"}, "along_the_path": {"before": {"eV_against_the_top_on_the_structures_mesh": -0.46, "parting_N20–H22_Å": 1.03, "bonded": "Hf to 4 Hf and 1 N; N to 1 Hf (×2)"}, "top": {"eV_against_the_top_on_the_structures_mesh": 0.0, "parting_N20–H22_Å": 1.35, "bonded": "Hf to 4 Hf and 1 N; N to 1 Hf (×2)"}, "after": {"eV_against_the_top_on_the_structures_mesh": -1.97, "parting_N20–H22_Å": 3.52, "bonded": "Hf to 4 Hf and 1 N; N to 1 Hf (×2); H to 1 Hf"}}, "at_the_top": {"bonds_to_the_slab_Å": {"Hf1–N(s)": [2.14], "Hf1–Hf(s)": [3.05, 3.14, 3.14, 3.3], "N6–Hf(s)": [2.34], "N15–Hf(s)": [2.34]}, "own_bonds_Å": {"Hf1–N6": 2.26, "C2–N6": 1.47, "N6–C7": 1.47, "Hf1–N15": 2.26, "C11–N15": 1.47, "N15–C16": 1.47, "Hf1–N20": 2.21, "Hf1–H22": 2.01, "N20–H22": 1.35}, "bader_charge_e": -0.39, "bader_charges_e": {"Hf1": 1.54, "C2": 0.3, "N6": -1.22, "C7": 0.3, "C11": 0.3, "N15": -1.22, "C16": 0.3, "N20": -1.13}, "work_function_eV": {"clean": 2.87, "with_it": 2.61}, "d_band_centre_of_the_bonded_atoms_when_clean_eV": 1.44, "largest_move_of_a_slab_atom_Å": 0.14, "wavenumbers_cm-1": "1230i 67 76 85 90 128 130 131 144 160 175 209 221 233 244 254 269 273 316 321 364 398 414 450 472 482 495 694 893 901 1024 1027 1061 1066 1094 1098 1111 1114 1136 1199 1201 1361 1362 1386 1388 1411 1413 1415 1429 1435 1437 1438 1452 1453 1526 2773 2791 2804 2818 2854 2857 2878 2881 2978 2984 2986 2988 3386 3478", "structure_Å": "Hf1 0.00 0.00 2.12; C2 3.08 -0.06 2.96; H3 3.01 0.97 2.60; H4 4.11 -0.45 2.74; H5 2.98 -0.07 4.06; N6 2.06 -0.90 2.32; C7 2.18 -2.25 2.88; H8 1.38 -2.91 2.49; H9 2.13 -2.24 3.99; H10 3.16 -2.71 2.62; C11 -3.10 0.47 2.88; H12 -3.05 0.43 3.99; H13 -3.18 -0.55 2.49; H14 -4.04 1.02 2.64; N15 -1.93 1.15 2.32; C16 -1.84 2.48 2.95; H17 -0.94 3.01 2.60; H18 -2.73 3.10 2.71; H19 -1.80 2.40 4.05; N20 -0.60 -1.17 3.89; H21 -0.03 -1.88 4.36; H22 -0.88 -1.72 2.68; H23 -1.51 -1.13 4.36; Hf(s) -1.98 1.17 -0.02; Hf(s) -0.98 -1.95 -0.02; Hf(s) 2.13 -0.89 -0.01; Hf(s) 1.12 2.22 -0.05; N(s) 0.07 0.13 -0.02"}}, "run_times": ["a search for a fragment's poses with the learned potential PET-MAD (103 atoms): 763 s on 16 vCPUs (Intel Xeon).", "a search for a step's saddles with the learned potential PET-MAD (103 atoms): 1,896 s on 16 vCPUs (AMD EPYC).", "rev-vdW-DF2 search for a saddle and its ends in our DFT code, with the learned potential PET-MAD choosing the steps (103 atoms): 783 s on 16 vCPUs (AMD EPYC).", "rev-vdW-DF2 relaxation of a slab in our DFT code (80 atoms): 41 s on 16 vCPUs (AMD EPYC).", "rev-vdW-DF2 single point on a slab in our DFT code, with a search for lower electronic states, 3 runs (80 to 103 atoms): 50 to 716 s each on 16 vCPUs (AMD EPYC, Intel Xeon).", "r²SCAN+rVV10 single point on a slab in our DFT code, with a search for lower electronic states, 2 runs (80 to 103 atoms): 185 to 680 s each on 16 vCPUs (AMD EPYC, Intel Xeon).", "optB88-vdW single point on a slab in our DFT code, with a search for lower electronic states, 2 runs (80 to 103 atoms): 68 to 136 s each on 16 vCPUs (AMD EPYC, Intel Xeon).", "RPBE single point on a slab in our DFT code, with a search for lower electronic states, 2 runs (80 to 103 atoms): 60 to 94 s each on 16 vCPUs (AMD EPYC).", "searches for saddles and their ends with a learned potential, and not DFT (103 atoms): 15 s on one shared H100.", "rev-vdW-DF2 force constants of an adsorbate by finite differences in our DFT code, 4 runs (103 atoms): 604 to 1,408 s each on 16 vCPUs (AMD EPYC, Intel Xeon)."]}